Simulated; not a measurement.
{"formula": "BiI2Cl", "space_group": "C2/m", "property": "refractive index and optical absorption", "method": {"name": "r²SCAN with spin–orbit coupling, by independent particles, with the shift that would give HSE06's gap without the coupling, and without excitons, local fields or phonons", "program": "dft", "known_error": "In our tests it missed 15 measured gaps of compounds of Tl, Pb or Bi by 0.4 eV on average, mostly too low, and eight refractive indices were 4% too high."}, "notes": ["Each transition is smeared by 0.1 eV, which limits how well an onset is placed.", "Local fields would lower the index and the absorption most for light polarised perpendicular to its layers. In our tests on four layered semiconductors, that index less the one within the layers was 0.2 to 0.6 too high, so a large birefringence may be half the real one, and a small one many times too small or of the wrong sign.", "The remaining notes are on the crystal's structure and ground state.", "Without spin–orbit coupling, the gap in r²SCAN+rVV10 of a compound of Pb, Bi or Po can be far wider than the real one, as it is in PbTe and Bi₂Te₃.", "With spin–orbit coupling a gap in r²SCAN+rVV10 is usually too narrow, so it needn't be nearer the real one than the gap without."], "structure": {"cell": {"a": 7.493, "b": 12.503, "c": 7.265, "beta": 109}, "sites": [["Bi", "4g", 0, 0.1635, 0], ["I", "8j", 0.2528, 0.1648, 0.7389], ["Cl", "4i", 0.2066, 0, 0.2276]], "relaxed_in": "r²SCAN+rVV10", "starting_structure": "a calculated one from the Open Quantum Materials Database"}, "values": {"refractive_index_at_long_wavelengths": 2.51, "electronic_permittivity": 6.31, "refractive_index_at_589_nm": 3.06, "refractive_index_at_589_nm_by_polarisation": {"at 43° from c": 2.75, "along b": 2.83, "at 24° from a": 3.54}, "birefringence_at_long_wavelengths": 0.344, "birefringence_at_589_nm": 0.784, "abbe_number": null, "onset_of_direct_absorption_at_1_per_μm_eV": 2.13, "onset_above_band_gap_eV": 0.19, "onset_of_direct_absorption_at_10_per_μm_eV": 2.42, "direct_absorption_at_589_nm_per_μm": 0, "efficiency_of_an_ideal_solar_cell_0.5_μm_thick_by_direct_absorption_percent": 17.8}, "ground_state": {"method": "r²SCAN+rVV10", "program": "dft", "energy_above_hull_meV_per_atom": 26, "magnetic_order": "none"}, "notes_on_the_results": {"notes": ["Every transition is moved up by 0.41 eV, which without the coupling would make the least direct gap 2.98 eV, as in HSE06. The coupling narrows r²SCAN's least direct gap by 0.87 eV, to 1.69 eV, which the shift makes 2.11 eV. It narrows r²SCAN's band gap by 0.92 eV, and the same change turns the 2.86 eV in HSE06 into 1.93 eV.", "The polarisations' onsets lie close together: their spread, from where one reaches 1 per μm to where all do, is 0.06 eV.", "Up to 9 eV, the mean ε₂, smoothed by 0.1 eV, has peaks of 6.9 at 3.0 eV and 7.1 at 4.5 eV.", "The mean index rises by 0.5548 from 656 to 486 nm, for an Abbe number of 3.7, which doesn't count, since the crystal absorbs at or near those wavelengths.", "Sunlight (AM1.5G) offers 16.1 mA/cm² above the band gap of 1.93 eV, of which a film 500 nm thick on a mirror, with no reflection at its front, absorbs 11.9 by direct transitions. With only the radiative loss of a perfect absorber with that gap, a film's efficiency would be 17.8%.", "Without the coupling, by the same functional and shift, absorption would reach 1 per μm at 3.27 eV, which is 0.41 eV above its band gap of 2.86 eV; the spread between polarisations would be 0.24 eV; the index at 589 nm would be 2.59; the Abbe number would be 8.6; a film's efficiency would be 2.7%."]}, "run_times": {"this_property": ["r²SCAN single point, 2 runs (8 atoms): 9 s (30 k-points) and 17 s (5×5×5 k-mesh) on 4 vCPUs (Intel Xeon).", "r²SCAN single point with band energies, 3 runs (8 atoms, 30 k-points): from 15 s (bands at 34 k-points) to 25 s (bands at 78 k-points) on 4 vCPUs (Intel Xeon), summing to 58 s.", "HSE06 single point with band energies (8 atoms, 30 k-points, bands at 8 k-points): 44 s on 16 vCPUs (Intel Xeon).", "r²SCAN+SOC single point with band energies (8 atoms, 30 k-points, with a search for the band edges over many further k-points): 13 s on 16 vCPUs (AMD EPYC).", "r²SCAN+SOC single point with independent-particle optics (8 atoms, 36 k-points, 972-point k-mesh for the optics, 220 bands): 4.6 min on 16 vCPUs (AMD EPYC).", "r²SCAN single point with independent-particle optics (8 atoms, 36 k-points, 972-point k-mesh for the optics, 110 bands): 80 s on 16 vCPUs (Intel Xeon).", "r²SCAN single point with independent-particle optics (8 atoms, 60 k-points, 30-point k-mesh for the optics, 110 bands, k·p interpolation between the k-points): 75 s on 4 vCPUs (Intel Xeon).", "Together these used 2.0 vCPU-hours."]}}